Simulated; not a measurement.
{"step": "SiH3CH3* → SiH2CH3* + H*", "covered_by": "Br*, 8 in the cell, or 6.4 a nm²", "face": "tetragonal WSi₂(112)", "about": "Part of a network of reactions for the thermal atomic layer deposition of WSi2 on itself. The slab was cut from the crystal at rev-vdW-DF2's lattice (a = 3.226, c = 7.858 Å), and is 8.4 Å thick, with its lowest 57% of atoms held and Si outermost. In rev-vdW-DF2 it had the lowest surface energy of 19 endings of 9 low-index faces that aren't polar, each in its smallest cell, at chemical potentials midway between those of the film's equilibria with its two neighbouring solids. In rev-vdW-DF2's tests of this slab with Cl, CO and an adatom, a finer k-mesh than the energies' moved an energy of adsorption by up to 0.005 eV (0.3%), a wider cell (where the site was the same) by 0.04 eV (2.4%), and more held layers by 0.09 eV (5.5%), where the percentages are of those energies' mean size. Its outer atoms shift off their symmetric places, in patterns that lie within 0.02 eV a cell of one another. The film is taken to be this form of the crystal, though it may grow in another, or be amorphous.", "method": "Plane-wave PAW DFT in our DFT code. rev-vdW-DF2 made the structures and vibrations, from starts that learned potentials proposed, and r²SCAN+rVV10, optB88-vdW and RPBE are single points on those structures. optB88-vdW is close kin to rev-vdW-DF2, so their agreement shows little. RPBE has no dispersion, so it binds large fragments too weakly, to the slab and to each other. A star marks what is adsorbed. Energies are electronic, with no zero-point energy unless they say so. PET-MAD ran with D3 dispersion. The slab is W24Si60, with its lowest 48 atoms held, in a cell of 1.24 nm² by 25 Å, with a dipole correction. Its k-mesh is 2×2 shifted for structures and 3×3 for energies, which are extrapolated from a Gaussian smearing of 0.2 eV. Each energy had a search for lower electronic states. rev-vdW-DF2's also tested for a magnet, and the other methods have spin only where it found one. In a bond or a structure the slab's atoms are marked (s) and the layer's (l), and z is from the slab's highest atom under the layer alone. Atoms count as bonded within 1.22 times the sum of their covalent radii plus 0.1 Å, and hollows of different stacking aren't told apart. Wavenumbers are with the slab held still, so by the reduced mass the stretch of a bond to one of its atoms is too low, by up to about half where that atom is much the lighter. The layer is held still too, so the stretch of a heavy atom's bond to one of its light atoms can be several times too low. The layer's copies are spectators, and whatever the equation names is added to them. Every structure has that same count, which stay whole on the slab but are arranged anew, and its energy is taken against the layer alone, as its own search arranged it, which needn't be the lowest way. What is added can squeeze the spectators into the rest of a small cell, which can cost more than on a wide face at this coverage. Only a metal atom that is added, bare or in a complex, may bond to spectators, and not if one of its ligands is their like. Any other bond to one counts as another species, and so as another step. Whether such a layer would form, or last at a process's temperature, isn't tested here. Each reactant and product is at its lowest found, in a cell of its own with the whole layer. But SiH3CH3* was sought by landing the free molecule, so a lower form may lie behind a barrier. A path may pass through such a form, and the values still count from the given one.", "the_layer_alone_in_rev-vdW-DF2": {"copies_by_their_bonds": {"Br to 1 Si": 6, "Br to 1 Si and 1 W": 2}, "it_rebuilds_the_face": "It moves atoms of the slab by up to about 0.9 Å."}, "search": "The learned potential PET-MAD began 18 scans and 40 guesses with the bonds half made, tried tops in 64 further arrangements of the spectators, and refined the lowest. DFT tried 2 of its lowest paths, and a lower one may exist. Moves between sites, of the spectators too, are taken to be faster than the step.", "known_errors": ["Against 15 barriers of small molecules on Ru, Rh, Ir and NiAl, derived from measurements (three are those of functionals that match molecular beams, one of them RPBE), the mean absolute error was 0.41 eV (46% of the mean size) in rev-vdW-DF2, 0.50 (55%) in r²SCAN+rVV10, 0.35 (39%) in optB88-vdW and 0.16 (18%) in RPBE. On average rev-vdW-DF2 put the 7 from the gas 0.56 eV (77%) too low, the 5 splittings on the surface 0.29 eV (31%) too low and the 3 recombinations 0.28 eV (22%) too high. In rev-vdW-DF2, 29 differences between them of over 0.2 eV (0.87 on average) were 58% off, and 86% had the right sign. So rev-vdW-DF2 missed our pass mark (0.2 eV and 25%, with differences under 50% off and 85% right in sign). RPBE met it. Trends between faces are barely tested. No measured case had a halogen, a precursor or a large ligand, or was on Mo or a silicide.", "That check is of clean faces. Among spectators only two values were checked, water's binding among O on Ru and CO's barrier to burning among O on Rh (with 0.44 of a layer, against the measured 0.5), and the mean absolute error was 0.18 eV (20% of the mean size) in rev-vdW-DF2, 0.33 (37%) in r²SCAN+rVV10, 0.18 (21%) in optB88-vdW and 0.27 (30%) in RPBE. These are too few for a pass.", "A lower arrangement may exist. A fragment that is no step's reactant has seldom had such a start.", "Of 161 random states and tops on covered faces, a search twice as long from another seed found one lower by over 0.1 eV for 29 (18%), by 1.12 eV at most, and only a higher one for 25. It found one for 1 of the 2 that had none.", "In 14 random cases with no spin in the narrower cells, VASP's r²SCAN+rVV10 gave the saddles' heights over their two ends within 0.008 eV of this program's on average (1.0% of their mean size), and 0.04 eV at worst."], "outcome": "The top is a saddle that was converged on DFT's forces, with a negative curvature along its mode. DFT relaxations from its two sides gave the structures before and after it. Those could stop at 0.05 eV/Å, so either may be a shelf and no true minimum.", "top_above_the_reactants_eV": {"covered": {"rev-vdW-DF2": 0.81, "r²SCAN+rVV10": 0.71, "optB88-vdW": 1.04, "RPBE": 1.66, "range": "0.95 eV, 90% of their mean size (0.33 eV without RPBE)"}, "clean": {"rev-vdW-DF2": 0.33, "r²SCAN+rVV10": 0.34, "optB88-vdW": 0.42, "RPBE": 0.47}}, "top_above_the_free_molecule_eV": {"covered": {"r²SCAN+rVV10": 0.44, "optB88-vdW": 0.67, "RPBE": 1.79, "signs": "agree"}, "clean": {"rev-vdW-DF2": 0.01, "r²SCAN+rVV10": 0.02, "optB88-vdW": 0.04, "RPBE": 0.62}}, "top_above_the_products_eV": {"covered": {"rev-vdW-DF2": 0.94, "r²SCAN+rVV10": 0.97, "optB88-vdW": 1.0, "RPBE": 0.85, "range": "0.15 eV, 16% of their mean size (0.06 eV without RPBE)"}, "clean": {"rev-vdW-DF2": 1.5, "r²SCAN+rVV10": 1.68, "optB88-vdW": 1.57, "RPBE": 1.67}}, "reaction_energy_eV": {"covered": {"rev-vdW-DF2": -0.13, "r²SCAN+rVV10": -0.26, "optB88-vdW": 0.03, "RPBE": 0.81, "range": "1.07 eV, 348% of their mean size (0.29 eV without RPBE)", "signs": "differ, but only by RPBE's"}, "clean": {"rev-vdW-DF2": -1.17, "r²SCAN+rVV10": -1.35, "optB88-vdW": -1.15, "RPBE": -1.19}}, "rise_of_the_top_from_the_clean_face_eV": {"r²SCAN+rVV10": 0.42, "optB88-vdW": 0.63, "RPBE": 1.17, "signs": "agree"}, "rates": {"about": "By transition-state theory, at kT/h over the highest in free energy of the top and the two sides, with no tunnelling, diffusion or count of equivalent paths. Where two fragments meet, a constant is per site, and is to be multiplied by both coverages. The adsorbate's atoms vibrate harmonically on a rigid slab, with imaginary modes and those under 50 cm⁻¹ raised to that, which understates the entropy of what is loosely bound. They leave out the layer's own vibrations and the entropy of its arrangements.", "°C": [200, 300, 400], "forward": {"rev-vdW-DF2_zero_point_change_to_the_top_eV": -0.01, "rev-vdW-DF2_prefactor_over_the_top_at_300_°C_per_s": "9.1e+09", "log10_rate_constant_per_s": {"rev-vdW-DF2": [1.6, 3.0, 4.0], "r²SCAN+rVV10": [2.5, 3.8, 4.7], "optB88-vdW": [-0.9, 0.9, 2.2], "RPBE": [-7.5, -4.5, -2.4], "range": [10.0, 8.3, 7.1], "range_without_RPBE": [3.4, 2.9, 2.5]}}, "backward": {"rev-vdW-DF2_zero_point_change_to_the_top_eV": 0.01, "rev-vdW-DF2_prefactor_over_the_top_at_300_°C_per_s": "4.5e+12", "log10_rate_constant_per_s": {"rev-vdW-DF2": [2.6, 4.4, 5.6], "r²SCAN+rVV10": [2.2, 4.1, 5.4], "optB88-vdW": [1.9, 3.8, 5.1], "RPBE": [3.6, 5.2, 6.3], "range": [1.7, 1.4, 1.2], "range_without_RPBE": [0.7, 0.6, 0.5]}}, "from_the_gas": {"about": "Of an ideal gas that is trapped at every collision, and then either leaves or takes this step, on 15 sites a nm². It assumes a free way to where the path begins, which may be a ready hole in the layer, so the real chance may be orders of magnitude lower.", "collisions_per_site_and_s_at_10_Pa": [12000.0, 11000.0, 10000.0], "log10_chance_per_collision_if_the_way_in_is_free": {"rev-vdW-DF2": [-10.8, -9.7, -8.9], "r²SCAN+rVV10": [-9.7, -8.8, -8.1], "optB88-vdW": [-12.2, -10.8, -9.8], "RPBE": [-24.2, -20.7, -18.3], "range": [14.5, 11.9, 10.2], "range_without_RPBE": [2.5, 2.0, 1.7]}}}, "in_rev-vdW-DF2": {"apart": {"SiH3CH3*": "it lies clear of the slab", "SiH2CH3*": "Si to 1 Si and 1 W; H to 1 Si", "H*": "H to 1 W"}, "along_the_path": {"before": {"eV_against_the_top_on_the_structures_mesh": -0.78, "parting_Si5–H6_Å": 1.5, "bonded": "it lies clear of the slab"}, "top": {"eV_against_the_top_on_the_structures_mesh": 0.0, "parting_Si5–H6_Å": 1.88, "bonded": "Si to 1 Si and 1 W; H to 1 W; H to 1 Si"}, "after": {"eV_against_the_top_on_the_structures_mesh": -0.12, "parting_Si5–H6_Å": 2.68, "bonded": "Si to 2 Si and 1 W; H to 1 Si and 1 W; H to 1 Si"}}, "at_the_top": {"bonds_to_the_slab_Å": {"Si5–Si(s)": [2.61], "Si5–W(s)": [2.74], "H6–W(s)": [1.78], "H8–Si(s)": [1.9]}, "own_bonds_Å": {"C1–H2": 1.1, "C1–H3": 1.1, "C1–H4": 1.09, "C1–Si5": 1.89, "Si5–H6": 1.88, "Si5–H7": 1.49, "Si5–H8": 1.55}, "bader_charge_e": -0.13, "bader_charges_e": {"C1": -0.69, "H2": 0.03, "H3": 0.04, "H4": 0.04, "Si5": 2.15, "H6": -0.38, "H7": -0.65, "H8": -0.68}, "work_function_eV": {"the_layer_alone": 5.37, "with_it": 5.03}, "wavenumbers_cm-1": "67i 126 169 219 232 282 427 468 637 664 735 754 823 847 974 1227 1393 1401 1703 1822 2147 2952 3035 3073", "to_the_nearest_spectators_Å": ["H8–Br(l) 2.77", "H7–Br(l) 2.93", "Si5–Br(l) 3.30"], "structure_Å": "C1 0.00 0.00 3.11; H2 -0.89 -0.39 3.63; H3 0.25 0.99 3.51; H4 0.84 -0.68 3.29; Si5 -0.53 0.16 1.31; H6 0.89 -0.83 0.58; H7 -1.94 -0.31 1.22; H8 -0.68 1.70 1.22; W(s) 0.51 -0.53 -1.13; Si(s) -0.31 1.90 -0.63; Br(l) -0.89 4.29 2.20; Br(l) -4.16 -1.92 2.24; Br(l) -0.65 -3.03 2.15"}}, "notes": ["The two faces' tops are bound in unlike ways, so their difference includes a change of path.", "In RPBE the reactant lies above the free molecule at this structure, so barriers and rates from that state mean little there."], "doubts": ["Some of these results are doubtful; see the notes after them."], "notes_on_the_results": {"doubts": ["SiH3CH3*, with the layer, moves an atom of the slab by about 0.96 Å, so it doesn't simply lie on the face as that was cut.", "SiH2CH3*, with the layer, moves an atom of the slab by about 1.19 Å, so it doesn't simply lie on the face as that was cut.", "In rev-vdW-DF2 1 of 5 starts of SiH2CH3* on the clean face didn't stay as they were. The lowest of those became SiHCH3* + H*, 0.37 eV below the given state, which may be short-lived.", "H*, with the layer, moves an atom of the slab by about 1.59 Å, so it doesn't simply lie on the face as that was cut.", "The top, with the layer, moves an atom of the slab by about 0.94 Å, so it doesn't simply lie on the face as that was cut."]}, "run_times": ["a search for a fragment's layers with the learned potential PET-MAD (100 atoms): 1,198 s on 16 vCPUs (AMD EPYC).", "anneals by molecular dynamics, and relaxations with a learned potential, and not DFT (92 atoms): 98 s on one shared H100.", "relaxations with a learned potential, and not DFT (92 atoms): 2 s on one shared H100.", "rev-vdW-DF2 relaxation of a slab in our DFT code, 5 runs (92 atoms): 53 to 101 s each on 16 vCPUs (AMD EPYC).", "rev-vdW-DF2 single point on a slab in our DFT code, with a search for lower electronic states, 3 runs (92 to 100 atoms): 27 to 817 s each on 16 vCPUs (AMD EPYC, Intel Xeon).", "a search for a fragment's poses with the learned potential PET-MAD (92 atoms): 195 s on 16 vCPUs (AMD EPYC).", "a search for a step's saddles with the learned potential PET-MAD, 2 runs (92 to 100 atoms): 1,197 to 1,741 s each on 16 vCPUs (AMD EPYC, Intel Xeon).", "a search for a fragment's poses among spectators with the learned potential PET-MAD (100 atoms): 473 s on 16 vCPUs (Intel Xeon).", "rev-vdW-DF2 search for a saddle and its ends in our DFT code, with the learned potential PET-MAD choosing the steps (100 atoms): 1,043 s on 16 vCPUs (Intel Xeon).", "r²SCAN+rVV10 single point on a slab in our DFT code, with a search for lower electronic states, 2 runs (92 to 100 atoms): 150 to 567 s each on 16 vCPUs (AMD EPYC, Intel Xeon).", "optB88-vdW single point on a slab in our DFT code, with a search for lower electronic states, 2 runs (92 to 100 atoms): 45 to 113 s each on 16 vCPUs (AMD EPYC, Intel Xeon).", "RPBE single point on a slab in our DFT code, with a search for lower electronic states, 2 runs (92 to 100 atoms): 48 to 134 s each on 16 vCPUs (AMD EPYC, Intel Xeon).", "rev-vdW-DF2 force constants of an adsorbate by finite differences in our DFT code, 2 runs (100 atoms): 602 to 679 s each on 16 vCPUs (Intel Xeon)."]}